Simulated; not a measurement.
{"formula": "BaCaCdBr6", "space_group": "P-31c", "property": "Bader charges", "method": {"name": "r²SCAN+rVV10, with Bader's analysis of the density", "program": "our DFT code", "known_error": "In our tests on over 100 crystals, our DFT code's and VASP's mean charges of an element differed by 0.01 e in the median, and by about 0.3 e at most, in perchlorates, where our DFT code's match a calculation with all the electrons."}, "notes": ["A Bader charge is not an oxidation state: in a salt it's usually smaller, and in an alloy it also counts how the atoms share the space.", "Our own script averages the atoms' charges, and gives any maximum of the density on a bond between two like atoms of a non-metal or metalloid to those atoms.", "The remaining notes are on the crystal's structure and ground state.", "The gap of a halide in r²SCAN+rVV10 is typically 25 to 35% too narrow, by our tests."], "structure": {"cell": {"a": 7.269, "c": 13.702}, "sites": [["Ba", "2b", 0, 0, 0], ["Ca", "2c", "1/3", "2/3", 0.25], ["Cd", "2d", "2/3", "1/3", 0.25], ["Br", "12i", 0.0106, 0.3706, 0.6317]], "relaxed_in": "r²SCAN+rVV10", "starting_structure": "a calculated one from the Alexandria database"}, "values": {"mean_charges_e": {"Ba": 1.6, "Ca": 1.57, "Cd": 1.11, "Br": -0.71}, "mean_basin_volumes_Å3": {"Ba": 29.0, "Ca": 13.7, "Cd": 17.0, "Br": 41.5}}, "ground_state": {"method": "r²SCAN+rVV10", "program": "our DFT code", "energy_above_hull_meV_per_atom": 54, "magnetic_order": "none"}, "run_times": {"this_property": ["Our DFT code, r²SCAN+rVV10 single point with Bader charges (18 atoms, 75 k-points): 11 s on 16 vCPUs (Intel Xeon)."]}}